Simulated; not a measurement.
{"formula": "SrGeO3", "space_group": "C2/c", "property": "Seebeck coefficient against doping and temperature", "of": {"carriers": "electrons"}, "method": {"name": "Boltzmann equation at a constant relaxation time, on r²SCAN's bands with spin–orbit coupling", "program": "The DFT code and BoltzTraP2 26.3.1", "known_error": "In our only tests with gaps over 1 eV in r²SCAN, on three oxides and TiCoSb, whose gaps reach 2.2 eV, it fell short of all 14 measured coefficients, typically by a third."}, "notes": ["BoltzTraP2 interpolated the bands from 230 k-points that symmetry leaves distinct, and misses further points near the edges by about 1 meV.", "Each mass is that of one parabolic band with as many electrons and the same conductivity or Seebeck coefficient.", "The values without an axis are for grains of all orientations side by side. In so low a symmetry the axes are the conductivity's principal ones, which are found anew at each doping and temperature.", "While one sign of carrier conducts, the coefficient depends on how the relaxation time changes with energy, and not on its length. The second set of values has scattering in proportion to the density of states, which in doped crystals missed measurements by more, nearly always falling short, and sometimes had the wrong sign.", "The highest power factor is sought among the dopings of 10¹⁷ to 10²¹ per cm³ that give the coefficient the carriers' own sign, and leave the Fermi level within 0.5 eV of the gap.", "Doping only moves the Fermi level in the static crystal's bands, which is crude at 10²¹ per cm³. Phonon drag and polarons are left out, and whether the crystal can be so doped or so heated isn't calculated.", "The remaining notes are on the crystal's structure and ground state.", "A crystal with this formula and space group has been made, but this one began from another, predicted structure, and needn't have the same arrangement of atoms.", "The gap in r²SCAN is typically 20 to 30% too narrow, by our tests."], "caution": "Some of these results are doubtful; see the notes after them.", "structure": {"cell": {"a": 10.736, "b": 10.325, "c": 5.53, "beta": 100.53}, "sites": [["Sr", "4e", 0, 0.1006, 0.25], ["Sr", "4e", 0, 0.6793, 0.25], ["Ge", "8f", 0.2153, 0.4084, 0.2611], ["O", "8f", 0.122, 0.1009, 0.6764], ["O", "8f", 0.1314, 0.2732, 0.1574], ["O", "8f", 0.1552, 0.4699, 0.5265]], "relaxed_in": "r²SCAN", "starting_structure": "a calculated one from the Alexandria database"}, "values": {"net_doping_per_cm3": [1e+18, 1e+19, 1e+20, 1e+21], "seebeck_coefficient_microvolt_per_K": {"300 K": [-384, -195, -60, null], "600 K": [-474, -279, -111, null], "900 K": [-528, -332, -151, null]}, "seebeck_coefficient_with_scattering_by_density_of_states_microvolt_per_K": {"300 K": [-334, -152, -36, null], "600 K": [-424, -231, -74, null], "900 K": [-476, -280, -106, null]}, "seebeck_coefficient_by_axis_microvolt_per_K": {"best conducting": {"300 K": [-384, -195, -60, null], "600 K": [-475, -280, -112, null], "900 K": [-530, -333, -153, null]}, "second": {"300 K": [-383, -195, -59, null], "600 K": [-474, -279, -110, null], "900 K": [-527, -331, -150, null]}, "third": {"300 K": [-383, -194, -59, null], "600 K": [-473, -279, -110, null], "900 K": [-527, -330, -150, null]}}, "conductivity_over_relaxation_time_1e18_per_ohm_m_s": {"300 K": [0.065, 0.65, 6.1, null], "600 K": [0.063, 0.62, 5.9, null], "900 K": [0.06, 0.6, 5.8, null]}, "conductivity_over_relaxation_time_by_axis_1e18_per_ohm_m_s": {"best conducting": {"300 K": [0.074, 0.74, 7.0, null], "600 K": [0.072, 0.72, 6.9, null], "900 K": [0.07, 0.69, 6.7, null]}, "second": {"300 K": [0.061, 0.6, 5.6, null], "600 K": [0.058, 0.58, 5.5, null], "900 K": [0.056, 0.56, 5.3, null]}, "third": {"300 K": [0.06, 0.6, 5.6, null], "600 K": [0.058, 0.58, 5.4, null], "900 K": [0.056, 0.55, 5.3, null]}}, "fermi_level_above_the_conduction_band_bottom_eV": {"300 K": [-0.05, 0.02, 0.17, null], "600 K": [-0.15, -0.03, 0.16, null], "900 K": [-0.28, -0.1, 0.14, null]}, "conductivity_mass_in_electron_masses": {"300 K": [0.43, 0.44, 0.46, null], "600 K": [0.45, 0.45, 0.47, null], "900 K": [0.47, 0.47, 0.49, null]}, "seebeck_mass_in_electron_masses": {"300 K": [0.42, 0.43, 0.44, null], "600 K": [0.43, 0.43, 0.44, null], "900 K": [0.44, 0.44, 0.44, null]}, "highest_power_factor_over_relaxation_time_1e10_W_per_m_K2_s": {"300 K": 2.7, "600 K": 7.4, "900 K": 13}, "doping_at_that_power_factor_per_cm3": {"300 K": 3e+19, "600 K": 7e+19, "900 K": 1e+20}, "seebeck_coefficient_at_that_power_factor_microvolt_per_K": {"300 K": -130, "600 K": -134, "900 K": -136}, "gap_of_these_bands_eV": 3.76}, "ground_state": {"method": "r²SCAN", "program": "dft", "energy_above_hull_meV_per_atom": 49, "magnetic_order": "none"}, "notes_on_the_results": {"notes": ["The bands have a gap of 3.76 eV, against a gap of 3.76 eV without spin–orbit coupling.", "Within 0.3 eV of their bottom, the conduction bands have minima at Γ (one valley).", "A null Seebeck coefficient at one doping is where the Fermi level would lie over 0.5 eV beyond the gap, which wasn't calculated.", "The remaining notes are on the crystal's structure and ground state.", "The crystal lies 49 meV per atom above another structure of this formula, a measured one (COD 1530475) in space group P-1."]}, "run_times": {"this_property": ["r²SCAN+SOC single point with band energies, 3 runs (20 atoms, 30 k-points): from 36 s (bands at 46 k-points) to 2.5 min (bands at 182 k-points) on 16 vCPUs (Intel Xeon), summing to 3.9 min.", "BoltzTraP2, band interpolation and Boltzmann transport (20 atoms, 15 bands, 230 irreducible k-points): 7 s on 4 vCPUs (AMD EPYC).", "BoltzTraP2, band interpolation and search for valleys (20 atoms, 15 bands, 230 irreducible k-points): 3 s on 4 vCPUs (AMD EPYC).", "Together these used 64 vCPU-minutes."]}}